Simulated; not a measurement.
{"film": "amorphous In–Ga–Zn oxide (In:Ga:Zn = 1:1:4)", "defect": "one added Cl", "series": "Added Cl atoms in amorphous In–Ga–Zn oxide (In:Ga:Zn = 1:1:4), from site to site", "method": "Plane-wave PAW DFT in our DFT code, at the one k-point (¼, ¼, ¼) and at the film's own fixed lattice. r²SCAN found the structures, with the middle of a smooth cutoff at 330 eV in the searches and then at 540 eV. HSE06, DD-PBE0 and HISS are single points at those structures, at 510 eV. DD-PBE0 has 1/ε∞ = 0.272 of exact exchange, by the film's calculated ε∞, and HISS is a double range-separated hybrid. An even number of electrons was relaxed without spin, and then tested for a lower magnetic state in r²SCAN, but not in the hybrids. \"HSE06, relaxed\" is no single point, but has each structure converged again in HSE06. At each charge DFT relaxed starting structures about the site. Where a first round of those gave a form of the wanted sort, with an even number of electrons, a learned potential proposed more. The lowest form of that sort was taken, which needn't be the lowest in the cell. Where hops were searched, it then settled, step by step, into any lower minimum that it reaches with its charge kept, either over less than 0.2 eV or, if that minimum is no hop away, by a way no higher than its lowest hop. The film wasn't annealed about it. Only the ion Cl⁻ was searched, between the film's atoms or in the place of an O that it pushes out. The first starts lay within about 3.5 Å of the chosen O, and were followed wherever they relaxed to. A formation energy has the Fermi level at the same method's conduction edge, counts Cl from ½Cl₂ at rest, and has Kumagai and Oba's correction for a charge's images. The edges are from a 2×2×2 mesh through Γ. Electrons that spread over more than a quarter of the atoms are the band's, and give no value. Atoms' charges and spins, lengths and harmonic wavenumbers are r²SCAN's, the last with all but the defect's own atoms held. A free energy adds the ideal gases, those atoms' modes and an O₂'s spin states, less the chosen O's three modes for each O of the film that those atoms include or replace, and no other change in the film's vibrations or edges. To see whether the glass itself had relaxed, each of r²SCAN's forms was undone and relaxed, which can miss a gain. A form one hop away wasn't, and may include one. It's the end of a hop that was recorded, and others may end lower. In, Ga and Zn count as bonded to O, F or N within 2.65, 2.35 and 2.5 Å, and to Cl within 0.35 more. Two anions are bonded within 2.1 Å, or 2.3 with Cl. A metal's count of O leaves out an added O₂. Its bond to O is broken or made if it passes that length by 0.15 Å on both sides. Coordinates are in Å from the middle of the defect's anions, or from the O that has most of a lone hole, as are a form's distances to the chosen site and to other forms. The film's change leaves out any atom that is added or taken out, with its bonds.", "film's_making": "The film is modelled by 6 cubic, periodic and stoichiometric cells of 156 atoms, with no surface and no hydrogen of their own. A learned potential cooled each from a melt, at 10 K/ps from 1,900 to 700 K, at no pressure. 2 more of this film's cells were dropped for beginning to crystallise. r²SCAN relaxed the cells to zero pressure, though a cube keeps a shear stress of about 1 GPa, and aged them: it put a vacancy (neutral, and +2) or a proton at each O, or a hydride beside each metal atom, relaxed, undid that and relaxed again, and kept any form that was over 0.04 eV lower with no O–O or metal–metal bond. A wider search can still find lower ones. A sputtered or ALD film isn't made so, and its structure may differ.", "known_errors": "At 30 sites of ten such defects in three compositions, r²SCAN's search was repeated with up to twice the starts and other random shakes. Of their 55 forms, 51 kept their energy within 0.05 eV. The other four differed by 0.3 to 0.5 eV (20 to 35% of r²SCAN's mean gap), two each way, so a search can miss a lower form. In cells four times as large, relaxed again in r²SCAN at the lower cutoff and with no new search, 55 formation energies moved by 0.13 eV, and 39 levels by 0.12 (root mean squares; both about 9% of that gap). Those of charged added O, of two holes and of two trapped electrons moved by up to 0.5. At the same structures, 16 r²SCAN levels differed in VASP by 0.04 eV, and 47 formation energies by 0.08 (root mean squares; 3 and 6% of that gap).", "lab_check": "No energy or level of this defect in an amorphous film was compared with a measurement, so those and their trends with composition are unchecked. In crystals, the enthalpies of making ZnCl₂, GaCl₃ and InCl₃ from their metals' oxides and Cl₂, with O₂ given off, were compared with measured ones, at 298 K and with r²SCAN's harmonic modes. HSE06's were 0.06 eV off for each Cl (a root mean square; 25% of these small enthalpies), within our bar of 0.2 eV, r²SCAN's 28%, DD-PBE0's 24% and HISS's 9%. HSE06's changes between metals were off by 12% of the measured changes, within our bar of 50%. None has dispersion, which would lower these open crystals, so errors may cancel there. HSE06's gap of amorphous InGaZnO₄ is 21% under measured ones, and DD-PBE0's and HISS's are 8 to 9% over.", "cell": {"atoms": "In12 Ga12 Zn48 O84", "side_Å": 12.55, "film's_density_g/cm³": 5.7}, "site": "cell 5, site 107, an O that was chosen at random, apart from its cell's others", "cell's_gap_eV": {"r²SCAN": 1.16, "HSE06": 2.33, "DD-PBE0": 3.24, "HISS": 3.21, "HSE06, relaxed": 2.36}, "calculated_static_permittivity_in_the_correction": 12.2, "charges": [{"charge": "−1", "starting_structures": "45", "it_is": "a chloride ion", "its_anions": [{"atom": "Cl", "its_metals_(and_how_many_O_each_has)": "Zn at 2.38 Å (3 O), Zn at 2.83 Å (4 O)", "Bader_charge_e": -0.7}], "from_the_chosen_site_Å": 3.98, "film's_change": {"furthest_move": "Zn by 0.72 Å", "move_over_0.5_Å": "1 Zn", "bonds_broken": "1 Zn–O"}, "atoms_within_3.5_Å_xyz": "Cl 0.00 0.00 0.00; Zn -0.26 1.93 -1.38; Zn 0.05 -2.60 1.12; Zn 1.51 -1.88 -1.53; Zn -0.28 -0.11 2.90; In -2.18 -1.00 -1.87; O 0.16 -1.25 -2.79; O 1.42 -1.58 2.26; O -3.10 0.00 -0.19; O 0.24 1.77 2.56; O -1.85 1.19 -2.22; O -1.48 -1.89 2.08; O 3.00 -1.31 -0.47; Zn 2.05 1.65 2.23; O 0.79 -3.32 -0.45; Ga 3.02 -1.10 1.36", "its_own_atoms'_wavenumbers_cm⁻¹": [221, 152, 126], "formation_energy_eV": {"r²SCAN": -1.61, "HSE06": -1.48, "DD-PBE0": -1.9, "HISS": -2.0, "HSE06, relaxed": -1.51}, "of_which_the_images'_correction_in_r²SCAN_eV": 0.12, "to_add_for_a_free_energy_eV": {"against": "1 bar of Cl₂", "100 °C": 0.32}}], "note_on_the_runs": "A run of rough relaxations has up to four, with the time of all and the steps of the longest.", "run_times": ["rough r²SCAN relaxations of a search, in our DFT code, 13 runs (156 to 157 atoms): 86 to 895 s each on 4 vCPUs (AMD EPYC, Intel Xeon).", "relaxations with a learned potential, and not DFT (157 atoms): 7 s on one shared H100.", "r²SCAN relaxation and single point, in our DFT code (157 atoms): 170 s on 8 vCPUs (AMD EPYC).", "single points in HSE06, DD-PBE0, HISS, with the search for lower states, in our DFT code (157 atoms): 39 s on one H100.", "HSE06 relaxation and single point, in our DFT code (157 atoms): 23 s on one H100.", "r²SCAN force constants by finite differences, in our DFT code, 2 runs (156 to 157 atoms): 183 to 258 s each on 8 vCPUs (AMD EPYC).", "the molecule Cl₂ in each method, with its modes, in our DFT code (2 atoms): 453 s on 8 vCPUs (Intel Xeon).", "rough r²SCAN relaxations of a search, in our DFT code (156 atoms): 44 s on 8 vCPUs (AMD EPYC).", "r²SCAN relaxation and single point, in our DFT code (156 atoms): 14 s on one H200.", "single points in HSE06, DD-PBE0, HISS, with the search for lower states, in our DFT code (156 atoms): 47 s on one H200.", "HSE06 relaxation and single point, in our DFT code (156 atoms): 18 s on one H200.", "single points in r²SCAN, HSE06, DD-PBE0, HISS, with the search for lower states, in our DFT code (156 atoms): 105 s on one H200.", "single points in HSE06, with the search for lower states, in our DFT code (156 atoms): 33 s on one H200."]}